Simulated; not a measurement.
{"series": "A molecule breaks one of a surface atom's bonds (the etchant: F₂; the proton's relay: none; the surface: Si(110), with one H on each top Si atom; the site: 1; the bond: to *SiH (a chain bond); the atom's bonds to the solid: 3)", "what_changes": "the atom's end groups", "about": "These values are gathered from the members' own records, and the series may have further members that aren't given here. A pair of members is compared in the methods that have both. The methods disagree on it if two put it in opposite orders, each by more than any stated margin, and it's otherwise too close to tell if one is within that margin. Signs are counted likewise. A percentage is null where the mean size is within the margin. Agreement between methods doesn't show that they're right.", "quantities": [{"quantity": "the largest rise on the whole way from the reactants to the products, any desorption included, in eV", "methods_and_checks": ["Plane-wave PAW DFT on slabs in VASP 6.6.1, with no zero-point terms. A learned potential proposed the structures, r²SCAN+rVV10 converged them, and any other method is a single point on those. Where 17 saddles from the same search were set against experiments, mostly for small molecules on silicon and metals, r²SCAN+rVV10's energy from the gas was off by 0.38 eV on average (70% of their mean size), and too low in 16. Against seven measured activation energies of eliminations from silanes, halodisilanes and germanes in the gas, r²SCAN+rVV10 with zero-point terms was off by 0.18 eV on average (8%), and missed our mark on the changes between like reactions (0.28 eV off, or about 100% of their mean size). On those molecules ωB97M-V (7%) and CCSD(T) (5%) met our marks. The highest step of one atom's removal didn't predict the measured activation energies of eight whole etches of Si and SiO₂, and missed our mark. Three of those, all by halogens or their atoms, had a stage for which no path to a stable product was found, and the other five were off by 0.8 eV on average (about 80%). These checks, and any counts of repeated searches, are from calculations in our DFT code, another code. The quickest 26 of 28 steps that were searched afresh in both codes had the same sort of outcome, though in one a search found only a part of the path. Their r²SCAN+rVV10 barriers and other energies differed by a mean 0.018 eV (under 2%), and by at most 0.05 eV but for two reaction energies (0.13 and 0.28 eV), whose searches probably found different products. The other 2 weren't compared. RPBE has no dispersion term, so can put a state that dispersion binds, as it does a large adsorbed molecule, far too high. The methods' agreement is therefore also counted without it. A value “on a cluster” is a hybrid's on the slab, corrected to the named method on a cluster that is cut from it, and so isn't independent of that hybrid's."], "members": [{"member": "F", "note": "No saddle was found. Its own record lists a doubt. A search for the etchant's first reaction there has a record of its own. Its path was found by leading the etchant in along one line, and a free one may react elsewhere first. Its molecule's second half binds only later, and may well land elsewhere.", "r²SCAN+rVV10": 0.0}, {"member": "H", "note": "No saddle was found. Its own record lists a doubt. A search for the etchant's first reaction there has a record of its own. Its path was found by leading the etchant in along one line, and a free one may react elsewhere first. Its molecule's second half binds only later, and may well land elsewhere.", "r²SCAN+rVV10": 0.0}]}, {"quantity": "the reaction energy, in eV", "methods_and_checks": ["Plane-wave PAW DFT on slabs in VASP 6.6.1, with no zero-point terms. A learned potential proposed the structures, r²SCAN+rVV10 converged them, and any other method is a single point on those. Where 17 saddles from the same search were set against experiments, mostly for small molecules on silicon and metals, r²SCAN+rVV10's energy from the gas was off by 0.38 eV on average (70% of their mean size), and too low in 16. Against seven measured activation energies of eliminations from silanes, halodisilanes and germanes in the gas, r²SCAN+rVV10 with zero-point terms was off by 0.18 eV on average (8%), and missed our mark on the changes between like reactions (0.28 eV off, or about 100% of their mean size). On those molecules ωB97M-V (7%) and CCSD(T) (5%) met our marks. The highest step of one atom's removal didn't predict the measured activation energies of eight whole etches of Si and SiO₂, and missed our mark. Three of those, all by halogens or their atoms, had a stage for which no path to a stable product was found, and the other five were off by 0.8 eV on average (about 80%). These checks, and any counts of repeated searches, are from calculations in our DFT code, another code. The quickest 26 of 28 steps that were searched afresh in both codes had the same sort of outcome, though in one a search found only a part of the path. Their r²SCAN+rVV10 barriers and other energies differed by a mean 0.018 eV (under 2%), and by at most 0.05 eV but for two reaction energies (0.13 and 0.28 eV), whose searches probably found different products. The other 2 weren't compared. RPBE has no dispersion term, so can put a state that dispersion binds, as it does a large adsorbed molecule, far too high. The methods' agreement is therefore also counted without it. A value “on a cluster” is a hybrid's on the slab, corrected to the named method on a cluster that is cut from it, and so isn't independent of that hybrid's."], "members": [{"member": "F", "note": "Its own record lists a doubt. A search for the etchant's first reaction there has a record of its own.", "r²SCAN+rVV10": -7.07, "CCSD(T) on a cluster": -7.11, "HSE06-D3(BJ)": -6.82, "rev-vdW-DF2": -6.63, "RPBE": -5.89, "ωB97M-V on a cluster": -7.2}, {"member": "H", "note": "Its own record lists a doubt. A search for the etchant's first reaction there has a record of its own.", "r²SCAN+rVV10": -6.88, "CCSD(T) on a cluster": -6.92, "HSE06-D3(BJ)": -6.66, "rev-vdW-DF2": -6.5, "RPBE": -5.83, "ωB97M-V on a cluster": -7.03}], "agreement": {"margin": 0.03, "all methods but CCSD(T) on a cluster and RPBE and ωB97M-V on a cluster": {"on_each_member's_sign": {"agree": 2, "disagree": 0}, "on_each_pair's_order": {"agree": 1, "disagree": 0}}, "all methods": {"on_each_member's_sign": {"agree": 2, "disagree": 0}, "on_each_pair's_order": {"agree": 1, "disagree": 0}}, "HSE06-D3(BJ) against r²SCAN+rVV10": {"on_each_member's_sign": {"agree": 2, "disagree": 0}, "on_each_pair's_order": {"agree": 1, "disagree": 0}, "mean_difference": 0.235, "mean_absolute_difference_as_percent_of_the_mean_size": 3.4, "mean_absolute_difference_in_changes_between_members_as_percent_of_their_mean_size": 15.8}, "rev-vdW-DF2 against r²SCAN+rVV10": {"on_each_member's_sign": {"agree": 2, "disagree": 0}, "on_each_pair's_order": {"agree": 1, "disagree": 0}, "mean_difference": 0.41, "mean_absolute_difference_as_percent_of_the_mean_size": 5.9, "mean_absolute_difference_in_changes_between_members_as_percent_of_their_mean_size": 31.6}, "CCSD(T) on a cluster against r²SCAN+rVV10": {"on_each_member's_sign": {"agree": 2, "disagree": 0}, "on_each_pair's_order": {"agree": 1, "disagree": 0}, "mean_difference": -0.04, "mean_absolute_difference_as_percent_of_the_mean_size": 0.6, "mean_absolute_difference_in_changes_between_members_as_percent_of_their_mean_size": 0.0}, "RPBE against r²SCAN+rVV10": {"on_each_member's_sign": {"agree": 2, "disagree": 0}, "on_each_pair's_order": {"agree": 1, "disagree": 0}, "mean_difference": 1.12, "mean_absolute_difference_as_percent_of_the_mean_size": 16.0, "mean_absolute_difference_in_changes_between_members_as_percent_of_their_mean_size": 68.4}, "ωB97M-V on a cluster against r²SCAN+rVV10": {"on_each_member's_sign": {"agree": 2, "disagree": 0}, "on_each_pair's_order": {"agree": 1, "disagree": 0}, "mean_difference": -0.14, "mean_absolute_difference_as_percent_of_the_mean_size": 2.0, "mean_absolute_difference_in_changes_between_members_as_percent_of_their_mean_size": 10.5}}}]}